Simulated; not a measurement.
{"formula": "PtH2Cl6", "space_group": "C2/c", "property": "electric field gradients and quadrupole couplings", "method": {"name": "r²SCAN+rVV10", "program": "dft", "known_error": "In our tests on 74 crystals, 83 quadrupole couplings of various elements lay typically 10% from the measured ones, and within 25% four times in five, though small ones can be far off."}, "notes": ["The gradients are for atoms at rest. Vzz is the tensor's principal value of largest size. A coupling is the size of eQVzz/h, for the isotope's tabulated quadrupole moment Q (Stone, IAEA, INDC(NDS)-0833, 2021). A site's number counts its element's sites in the structure's order.", "Spin–orbit coupling is left out, which can move the gradients at and beside Pt. In our tests it moved some heavy elements' by next to nothing, and Bi's in Bi₂Se₃ by over half.", "Our tests had no ²H.", "The remaining notes are on the crystal's structure and ground state.", "In our tests on compounds of Rh, Ir, Pd, Pt or Au with oxygen or a halogen, the gap in r²SCAN+rVV10 was typically 30 to 50% narrower than HSE06's, which may itself be too wide."], "caution": "The crystal's structure or ground state is in some doubt; see the notes after the results.", "structure": {"cell": {"a": 13.179, "b": 10.684, "c": 6.014, "beta": 112.8}, "sites": [["Pt", "4e", 0, 0.0809, 0.25], ["H", "8f", 0.1235, 0.4801, 0.8358], ["Cl", "8f", 0.1075, 0.0782, 1.0195], ["Cl", "8f", 0.1123, 0.2304, 0.4933], ["Cl", "8f", 0.1368, 0.4098, 1.0215]], "relaxed_in": "r²SCAN+rVV10", "starting_structure": "a calculated one from the Alexandria database"}, "values": {"sites": {"Pt": {"Vzz_1e21_V_per_m2": null}, "H": {"Vzz_1e21_V_per_m2": 2.27, "asymmetry": 0.01, "isotope": "2H", "quadrupole_coupling_size_MHz": 0.157, "highest_NQR_line_MHz": 0.118}, "Cl1": {"Vzz_1e21_V_per_m2": -26.9, "asymmetry": 0.43, "Vzz_axis": "at 89° to its shortest bond (to Pt)", "isotope": "35Cl", "quadrupole_coupling_size_MHz": 53.1, "highest_NQR_line_MHz": 27.4}, "Cl2": {"Vzz_1e21_V_per_m2": 36.7, "asymmetry": 0.04, "Vzz_axis": "towards a neighbouring Pt", "isotope": "35Cl", "quadrupole_coupling_size_MHz": 72.5, "highest_NQR_line_MHz": 36.3}, "Cl3": {"Vzz_1e21_V_per_m2": 28.9, "asymmetry": 0.12, "Vzz_axis": "towards a neighbouring H", "isotope": "35Cl", "quadrupole_coupling_size_MHz": 57.1, "highest_NQR_line_MHz": 28.6}}}, "ground_state": {"method": "r²SCAN+rVV10", "program": "dft", "energy_above_hull_meV_per_atom": 14, "magnetic_order": "none"}, "notes_on_the_results": {"notes": ["In 10²¹ V/m², Vzz comes out as +7.94 (asymmetry 0.34) at Pt. That isn't given as a value, since it's what is left of large parts that cancel, on which our codes have disagreed.", "By Löwdin's projections, Cl1's p orbital along the axis of Vzz holds 1.99 electrons, and the two across it 1.60 each on average; Cl2's p orbital along the axis of Vzz holds 1.39 electrons, and the two across it 1.98 each on average; Cl3's p orbital along the axis of Vzz holds 1.40 electrons, and the two across it 1.96 each on average. These counts move charge from anions to cations, so they compare only between sites with like neighbours, and to about 0.03 electron. In our tests such counts followed large changes of a gradient, but not always those of about 10%.", "The remaining notes are on the crystal's structure and ground state.", "The crystal's relaxation moved far from the starting structure."]}, "run_times": {"this_property": ["r²SCAN+rVV10 single point with electric field gradients (18 atoms, 96 k-points): 6 s on 16 vCPUs (AMD EPYC).", "r²SCAN+rVV10 single point (18 atoms, 96 k-points): 14 s on 16 vCPUs (Intel Xeon).", "Together these used 5.3 vCPU-minutes."]}}